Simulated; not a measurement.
{"formula": "BaZn2F7", "space_group": "P2_1/c", "property": "electric field gradients and quadrupole couplings", "method": {"name": "r²SCAN", "program": "dft", "known_error": "In our tests on 74 crystals, none a known magnet or with a U, 83 quadrupole couplings lay typically 10% from the measured ones, but small ones can be far off, and in four salts with nearly degenerate d orbitals Fe's Mössbauer splittings were mostly 1.6 to 3 times too large."}, "notes": ["The gradients are for atoms at rest. Vzz is the tensor's principal value of largest size. A coupling is the size of eQVzz/h, for the isotope's tabulated quadrupole moment Q (Stone, IAEA, INDC(NDS)-0833, 2021). A site's number counts its element's sites in the structure's order.", "The gradients are those of the magnetic state, whose order, uneven filling of the orbitals or slight distortion can give a site a gradient or an asymmetry that the structure's symmetry forbids. Where it makes a site's atoms differ, the largest is given. An NQR line leaves out the hyperfine field of that order, which would split it.", "The remaining notes are on the crystal's structure and ground state.", "Without a U, r²SCAN can turn an insulating oxide or halide with moments into a metal.", "r²SCAN can give a metal moments that are too large, or that the real one lacks, and can choose the wrong order."], "caution": "Some of these results are doubtful; see the notes after them.", "values": {"sites": {"Ba": {"Vzz_1e21_V_per_m2": 5.88, "asymmetry": 0.4, "isotope": "137Ba", "quadrupole_coupling_size_MHz": 33.6, "highest_NQR_line_MHz": 17.2}, "Zn1": {"Vzz_1e21_V_per_m2": 0.77, "asymmetry": 0.93, "Vzz_axis": "at 31° to its shortest bond (to F)", "isotope": "67Zn", "quadrupole_coupling_size_MHz": 2.29, "highest_NQR_line_MHz": 0.611}, "Zn2": {"Vzz_1e21_V_per_m2": -2.78, "asymmetry": 0.49, "Vzz_axis": "towards a neighbouring F", "isotope": "67Zn", "quadrupole_coupling_size_MHz": 8.2, "highest_NQR_line_MHz": 2.36}, "F1": {"Vzz_1e21_V_per_m2": 12.1, "asymmetry": 0.24}, "F2": {"Vzz_1e21_V_per_m2": 9.73, "asymmetry": 0.25}, "F3": {"Vzz_1e21_V_per_m2": 10.3, "asymmetry": 0.7}, "F4": {"Vzz_1e21_V_per_m2": 11.1, "asymmetry": 0.11}, "F5": {"Vzz_1e21_V_per_m2": 14.3, "asymmetry": 0.32}, "F6": {"Vzz_1e21_V_per_m2": 11.2, "asymmetry": 0.29}, "F7": {"Vzz_1e21_V_per_m2": 12.6, "asymmetry": 0.42}}}, "structure": {"cell": {"a": 5.371, "b": 10.964, "c": 8.955, "beta": 95.44}, "sites": [["Ba", "4e", 0.2256, 0.1669, 0.0402], ["Zn", "4e", 0.176, 0.5681, 0.1188], ["Zn", "4e", 0.3079, 0.6192, 0.7398], ["F", "4e", 0.0101, 0.5168, 0.7253], ["F", "4e", 0.0942, 0.7268, 0.2073], ["F", "4e", 0.1497, 0.0891, 0.504], ["F", "4e", 0.2829, 0.5885, 0.5261], ["F", "4e", 0.3274, 0.6509, 0.9511], ["F", "4e", 0.3973, 0.2103, 0.7777], ["F", "4e", 0.4855, 0.5367, 0.2351]], "relaxed_in": "r²SCAN", "starting_structure": "a guess, made by putting other elements into another crystal's structure, and relaxing or resizing it with learned potentials"}, "ground_state": {"method": "r²SCAN", "program": "dft", "energy_above_hull_meV_per_atom": 0, "magnetic_order": "ferromagnetic"}, "notes_on_the_results": {"notes": ["At Ba, F1, F2, F3, F4, F5, F6 and F7, a coarser mesh of k-points may change the gradient by up to a quarter, or by 0.04 × 10²¹ V/m² where it is small.", "Where the asymmetry is near 1, Vzz's sign and axis say little.", "The remaining notes are on the crystal's structure and ground state.", "The ground state's Fermi level lies about 0.3 eV below a gap of about 6.0 eV, with 4 holes between them for every 40 atoms."]}, "run_times": {"this_property": ["r²SCAN single point with electric field gradients, 2 runs (40 atoms, spin-polarised): 2.3 min (120 k-points) and 3.1 min (216 k-points) on 16 vCPUs (AMD EPYC)."]}}